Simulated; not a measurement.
{"formula": "CuGeAsS", "space_group": "R3m", "property": "point defect", "of": {"defect": "Eu on Cu's site"}, "method": {"name": "r²SCAN supercell at one k-point, searched from several starting structures in PBEsol, corrected for its size, and set against HSE06's band edges", "program": "VASP 6.6.1, with our DFT code for the band edges and the permittivity, and pydefect 0.10.1 for the correction", "known_error": "Levels of a 4f shell weren't checked against measurement, but in r²SCAN Eu's lay 1.1 and 2.9 eV nearer the valence band, in two crystals, than an empirical model of spectra puts them; formation energies were 0.5 eV off for Schottky and Frenkel pairs, nearly all in halides, and a like calculation of neutral oxygen vacancies was 0.8 eV off; those tests had no host whose gap r²SCAN closes."}, "notes": ["Charges from +2 to 0 were calculated, in a supercell of 48 atoms whose images lie 10.2 Å apart. There, at one mean-value k-point, away from Γ, VASP relaxed eight defect structures with PBEsol, and then, with r²SCAN, the best at each charge that the defect held. A relaxation stops, often at its first step in the second functional, once it is predicted to gain under 4 meV more in the first or 8 meV in the second, and that gain is counted. One that runs out of steps may have up to 50 meV left. The size correction (after Kumagai and Oba) uses a static permittivity of 11.7 to 11.8 by axis, from our DFT code's perturbation theory with r²SCAN. That functional gives this crystal next to no gap, so the permittivity is a rough one, from a coarse k-mesh that avoids the points of high symmetry, and with the response to a field in HSE06.", "Where Eu has a partly filled d or f shell, its levels are less sure, since r²SCAN misplaces such a shell. Spin–orbit coupling is left out, though it is strong in the f shell of Eu.", "Each charge's spin was set by Hund's rule. Only the nearest neighbours are listed, so longer bonds may be left out.", "The remaining notes are on the crystal's structure and ground state.", "r²SCAN puts Cu's and Ag's filled d levels too high, so such a compound's gap is typically 0.6 to 1.1 eV too narrow, and can close."], "caution": "Some of these results are doubtful; see the notes after them.", "values": {"host_band_gap_eV": 0.39, "stable_charges": [1, 0], "further_charges_may_be_stable": true, "transition_levels": [{"charges": "+1/0", "above_valence_band_eV": null, "below_conduction_band_eV": null}], "formation_energy_with_fermi_level_at_valence_band_top_eV": {"+1": 2.23, "0": null}, "formation_energy_with_fermi_level_in_mid_gap_eV": 2.43, "growth_for_these_energies": {"favours_the_defect": "most", "chemical_potentials_from_elements_at_0_K_eV": {"Eu": -4.11, "Cu": -0.02}, "in_equilibrium_with": ["solid GeAs from the Materials Project", "solid Eu₂CuS₃ (structure by analogy)"]}, "unpaired_electrons": {"+1": 7}}, "structure": {"cell": {"a": 3.843, "c": 18.811}, "sites": [["Cu", "3a", 0, 0, 0], ["Ge", "3a", 0, 0, 0.4823], ["As", "3a", 0, 0, 0.8728], ["S", "3a", 0, 0, 0.3642]], "relaxed_in": "r²SCAN", "starting_structure": "a calculated one from the Alexandria database"}, "ground_state": {"method": "r²SCAN", "program": "our DFT code", "energy_above_hull_meV_per_atom": 0, "magnetic_order": "none"}, "notes_on_the_results": {"notes": ["Aligned by the mean electrostatic potential, HSE06's valence-band top lies 0.51 eV below r²SCAN's, and its conduction-band bottom 0.10 eV below r²SCAN's, whose bands overlap by 0.02 eV with the supercell's settings. Since its bands meet or nearly do, r²SCAN's edges needn't be the same states as HSE06's, so whatever rests on them is rough. Unless it is said below, a deep level stays put while those edges move, so its depth changes by that edge's shift.", "The level (+1/0) isn't given: a further electron may well be held like the one before it, but this method can't show how deeply. It isn't known whether the defect can turn negative.", "At a charge of +1, with seven unpaired electrons and 98% of the atoms' spin on one Eu, it has 3 S at 2.67 to 2.71 Å and 1 As at 2.90 Å, where Cu had 3 S at 2.29 Å and 1 As at 2.39 Å.", "These further numbers aren't settled. By r²SCAN's own states, at +1 and 0, (+1/0) lies 0.36 eV inside the conduction band.", "These numbers aren't settled, and are only for information. With the Fermi level at the valence-band top, the formation energy came out at 2.60 eV or less at a charge of 0. A bound isn't a run's energy, but that of the next charge with a weakly bound carrier added."]}, "run_times": {"this_property": ["Our DFT code, r²SCAN single point, 2 runs (4 atoms): 3 s (108 k-points) and 12 s (2,916 k-points) on 4 vCPUs (AMD EPYC).", "Our DFT code, HSE06 single point with band energies, 3 runs (4 atoms, 196 k-points): from 29 s to 47 s (both of those: bands at 3 k-points) on 16 vCPUs (AMD EPYC), summing to 1.9 min.", "Our DFT code, HSE06 single point (4 atoms, 196 k-points): 29 s on 16 vCPUs (AMD EPYC).", "Our DFT code, r²SCAN single point with band energies (4 atoms, 256 k-points, bands at 4 k-points): 7 s on 4 vCPUs (AMD EPYC).", "Our DFT code, r²SCAN DFPT permittivity and Born charges with their ground state, stopped by an error (4 atoms, 108 k-points): 5 s on 16 vCPUs (AMD EPYC).", "Our DFT code, HSE06 DFPT permittivity and Born charges with their ground state (4 atoms, 108 k-points): 8.4 min on 16 vCPUs (AMD EPYC).", "Our DFT code, r²SCAN DFPT Γ-point phonons with their ground state (4 atoms, 108 k-points): 3.8 min on 4 vCPUs (AMD EPYC).", "pydefect, finite-size charge corrections, 4 runs: 2 to 3 s each on 4 vCPUs (AMD EPYC), summing to 9 s.", "Its runs, timed or not, include those on the perfect crystal, and any on an element, but not those behind its hull of competing phases."]}}